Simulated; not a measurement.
{"formula": "Ta2NiIr", "space_group": "P4/mmm", "property": "orbital make-up of the electronic states", "method": {"name": "r²SCAN, with Löwdin's projections of the states", "program": "our DFT code", "known_error": "In our tests on 61 crystals, our DFT code and VASP agreed within 0.05 eV on a centre and 1 point on a share nine times in ten, but another choice of orbitals often changes a share by 10 to 60% of itself, and typically moves a centre by 0.1 eV, or by 0.3 for an early metal's d and 0.7 for a metal's p."}, "notes": ["Our DFT code projects the states on free atoms' orbitals, made orthogonal by Löwdin's method, and our own script averages over energy, so counts and shares are approximate.", "A shell's centre is the mean energy of the middle 80% of its filled states, over all its element's atoms, and its marks are the means around their 10% and 90% points. Its count includes its share of the bonds, so a formally empty shell has one too.", "Energies are from the Fermi level, and states are counted down to −12 eV, or −17 for Ta 5d. A shell may have gaps between its marks, so its centre is a mean and needn't be a level. Weight in a distant band can pull a mark far out, and the centre too.", "Densities of states are of both spins, and are converged to about 5%, except beside narrow peaks and in dips. Those at the Fermi level are averaged over about 0.1 eV, so beside a steep edge they take in its tail.", "The rest of the states lies in shells that aren't named, such as most elements' outer s, or in no orbital, as between the atoms. Most metals' empty p shells aren't projected on, so their neighbours' counts and shares take in part of that weight.", "These states are calculated without spin–orbit coupling, which would split Ir 5d and Ta 5d."], "values": {"filled_shells": {"Ta 5d": {"electrons_per_atom": 4.0, "centre_eV": -2.77, "lower_mark_eV": -5.5, "upper_mark_eV": -0.5}, "Ni 3d": {"electrons_per_atom": 8.8, "centre_eV": -2.16, "lower_mark_eV": -3.9, "upper_mark_eV": -1.1}, "Ir 5d": {"electrons_per_atom": 7.9, "centre_eV": -3.64, "lower_mark_eV": -5.3, "upper_mark_eV": -1.4}}, "states_at_the_fermi_level_per_eV_per_atom": 0.71, "mean_states_per_eV_per_atom_in_ranges_from_the_fermi_level": {"−1.5 to 0 eV": 0.97, "−0.3 to 0 eV": 0.71, "0 to 0.3 eV": 0.67, "0 to 1.5 eV": 0.6}, "shares_at_the_fermi_level_percent": {"Ta 5d": 58, "Ni 3d": 18, "Ir 5d": 13, "the rest": 11}, "states_at_the_fermi_level_per_eV_per_atom_of_its_element": {"Ta 5d": 0.83, "Ni 3d": 0.51, "Ir 5d": 0.38}}, "structure": {"cell": {"a": 3.935, "c": 3.866}, "sites": [["Ta", "2e", 0, 0.5, 0.5], ["Ni", "1a", 0, 0, 0], ["Ir", "1c", 0.5, 0.5, 0]], "relaxed_in": "r²SCAN", "starting_structure": "a calculated one from the Alexandria database"}, "ground_state": {"method": "r²SCAN", "program": "our DFT code", "energy_above_hull_meV_per_atom": 104, "magnetic_order": "none"}, "notes_on_the_results": {"notes": ["Within 1.5 eV of the Fermi level the density of states, per eV and atom and averaged over about 0.1 eV, is highest (1.36) at −1.30 eV. It stays above half of that from −2.98 to +0.13 eV, which reaches beyond those 1.5 eV. Within 1.5 eV of the Fermi level it is lowest (0.51) at +1.35 eV."]}, "run_times": {"this_property": ["Our DFT code, r²SCAN single point with density of states (4 atoms, 9×9×9 k-mesh, 17×17×17 k-mesh for the density of states): 36 s on 4 vCPUs (Intel Xeon)."]}}